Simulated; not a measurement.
{"formula": "Ca2ZnSi2O7", "space_group": "P-42_1m", "property": "dielectric response", "method": {"name": "r²SCAN perturbation theory, at 0 K", "program": "dft", "known_error": "In our tests against measurements, in r²SCAN, electronic permittivities of main-group and closed-shell compounds were typically 4% too high (65 crystals), and static ones under 20 were 4% off (85, mostly measured at room temperature)."}, "notes": ["The indices and the reflectance, at normal incidence, hold well below the gap and above the vibrations, and the polarisability is by Clausius and Mossotti's relation. A single permittivity is a mean over directions, and the single index and the reflectance follow from the mean electronic permittivity. The principal indices are listed lowest first, and the birefringence is their spread.", "Tensors have x along a and y in the plane of a and b, and a Born tensor is that of the atom at its site's listed position, with a row for each direction of the field. An element's sites are numbered in the structure's order.", "The listed frequencies are harmonic, at Γ and transverse, with each degenerate set given once. Stability away from Γ wasn't calculated.", "The static permittivity is for a cell that keeps its shape, so it leaves out any part from a piezoelectric strain.", "The remaining notes are on the crystal's structure and ground state.", "The gap in r²SCAN is typically 20 to 30% too narrow, by our tests."], "structure": {"cell": {"a": 7.81, "c": 4.992}, "sites": [["Ca", "4e", 0.1681, 0.6681, 0.4967], ["Zn", "2a", 0, 0, 0], ["Si", "4e", 0.359, 0.859, 0.066], ["O", "2c", 0, 0.5, 0.8167], ["O", "4e", 0.3584, 0.8584, 0.746], ["O", "8f", 0.0823, 0.1852, 0.7796]], "relaxed_in": "r²SCAN", "starting_structure": "a measured one from the Crystallography Open Database"}, "values": {"static_permittivity": 10.8, "electronic_permittivity": 2.88, "ionic_permittivity": 7.93, "refractive_index": 1.7, "principal_refractive_indices": [1.691, 1.7, 1.7], "birefringence": 0.01, "reflectance_below_the_gap": 0.067, "electronic_polarisability_Å3_per_formula_unit": 14.0, "static_permittivity_tensor": [[12.6, 0, 0], [0, 12.6, 0], [0, 0, 7.32]], "electronic_permittivity_tensor": [[2.89, 0, 0], [0, 2.89, 0], [0, 0, 2.86]], "born_charges_e": [{"site": "Ca", "mean": 2.43, "tensor": [[2.38, 0.2, -0.13], [0.2, 2.38, -0.13], [-0.1, -0.1, 2.53]]}, {"site": "Zn", "mean": 2.0, "tensor": [[2.18, 0, 0], [0, 2.18, 0], [0, 0, 1.64]]}, {"site": "Si", "mean": 2.88, "tensor": [[2.89, 0.01, -0.02], [0.01, 2.89, -0.02], [0.01, 0.01, 2.85]]}, {"site": "O1", "mean": -1.93, "tensor": [[-2.12, 0.75, 0], [0.75, -2.12, 0], [0, 0, -1.55]]}, {"site": "O2", "mean": -1.75, "tensor": [[-1.53, -0.08, -0.04], [-0.08, -1.53, -0.04], [-0.01, -0.01, -2.2]]}, {"site": "O3", "mean": -1.8, "tensor": [[-1.68, -0.21, 0.08], [-0.27, -2.1, -0.1], [0.09, 0.02, -1.62]]}], "infrared_active_frequencies_cm-1": [69, 124, 140, 159, 162, 168, 195, 200, 258, 267, 267, 283, 311, 336, 370, 452, 473, 487, 532, 592, 609, 672, 842, 908, 915, 981, 1017, 1026], "permittivity_that_each_adds": [0.18, 3.87, 0.05, 0.6, 0.02, 0.18, 0.42, 0.04, 0.18, 0.49, 0.1, 0.47, 0.0, 0.1, 0.07, 0.58, 0.01, 0.0, 0.0, 0.0, 0.1, 0.0, 0.08, 0.01, 0.19, 0.05, 0.12, 0.02], "other_optical_frequencies_cm-1": [54, 81, 130, 132, 162, 196, 212, 219, 248, 253, 266, 306, 427, 449, 466, 474, 504, 613, 658, 909, 916, 994, 1015], "highest_polar_longitudinal_frequency_cm-1": 1091}, "measured": ["The measured static permittivity is 8.21, along c, at constant stress, by capacitance measurement, on a single crystal (Shannon et al., European Journal of Mineralogy, 1992).", "The measured static permittivity is 12.03, in the basal plane, at constant stress, by capacitance measurement, on a single crystal (Shannon et al., European Journal of Mineralogy, 1992).", "The measured refractive index is 1.657, for visible light polarised along c (quoted by Fleischer et al., U.S. Geological Survey Bulletin 1627, 1984).", "The measured refractive index is 1.669, for visible light polarised in the basal plane (quoted by Fleischer et al., U.S. Geological Survey Bulletin 1627, 1984).", "A static permittivity can change greatly with temperature where a phonon is soft.", "An index that is measured with visible or near-infrared light lies above its long-wavelength limit, and the more so the nearer the light is to the gap.", "Measured: refractive index 1.67 (hardystonite, at 589 nm, in the basal plane).", "Measured: refractive index 1.6718 (hardystonite, at 589 nm, in the basal plane).", "Measured: static permittivity 11 (polycrystal, microwave measurement)."], "ground_state": {"method": "r²SCAN", "program": "dft", "energy_above_hull_meV_per_atom": 8, "magnetic_order": "none"}, "notes_on_the_results": {"notes": ["Of the 7.93 that the ions add to the mean permittivity, 3.87 comes from the vibration at 124 cm⁻¹ (kinetic energy 45% Ca, 32% O and 16% Zn). The lowest vibration that adds 0.1 or more is at 69 cm⁻¹ (51% O, 24% Ca and 17% Zn), and adds 0.18. The polar vibrations' mean frequency, weighted by what each adds and taken over inverse squares, is 149 cm⁻¹.", "The lowest optical vibration's kinetic energy is 48% Ca and 48% O, and the highest one's 72% O and 28% Si."]}, "run_times": {"this_property": ["r²SCAN DFPT Γ-point phonons, permittivity and Born charges with their ground state (24 atoms, 45 k-points, 45-point k-mesh for the density and further k-points of its own for the field's response): 62 s on 16 vCPUs (Intel Xeon)."]}}